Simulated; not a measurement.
{"formula": "C13H14CdCl2N2", "space_group": "P2/c", "property": "spin–orbit splittings at the band edges", "method": {"name": "r²SCAN with spin–orbit coupling", "program": "dft", "known_error": "In our tests on 11 semiconductors with no atom heavier than tellurium, r²SCAN's split-off energies were typically 5% under the measured ones (in Carrier and Wei, arXiv:cond-mat/0403409), while its gaps are usually too narrow, and its spin splittings have had only one test against measurement (Sakano et al., arXiv:1205.3005)."}, "notes": ["The bands, and so the gap, were made self-consistent with spin–orbit coupling, with no atom moved.", "The crystal has an inversion, which with time reversal keeps every level twofold, so no band's spins are split.", "Coordinates of k are in the reciprocal axes of the conventional cell.", "The remaining notes are on the crystal's structure and ground state.", "The gap in r²SCAN+rVV10 is typically 20 to 30% too narrow, by our tests."], "structure": {"cell": {"a": 13.429, "b": 4.2, "c": 12.001, "beta": 109.1}, "sites": [["N", "4g", 0.1489, 0.2122, 0.203], ["H", "4g", 0.1197, 0.2946, 0.1184], ["H", "4g", 0.1728, 0.4044, 0.2571], ["H", "4g", 0.1901, 0.0957, 0.5308], ["H", "4g", 0.2928, 0.0291, 0.4051], ["H", "4g", 0.339, 0.4617, 0.5509], ["H", "4g", 0.4444, 0.3245, 0.9249], ["H", "4g", 0.4833, 0.2295, 0.173], ["Cd", "2e", 0, 0.0804, 0.25], ["C", "2f", 0.5, 0.3848, 0.25], ["C", "4g", 0.2336, 0.0034, 0.7159], ["C", "4g", 0.2464, 0.1458, 0.6169], ["C", "4g", 0.3038, 0.0756, 0.8273], ["C", "4g", 0.331, 0.3488, 0.6289], ["C", "4g", 0.3886, 0.2763, 0.8379], ["C", "4g", 0.4045, 0.4131, 0.739], ["Cl", "4g", 0.0746, 0.3736, 0.9]], "relaxed_in": "r²SCAN+rVV10", "starting_structure": "a measured one from the Crystallography Open Database"}, "values": {"r²SCAN_gap_without_the_coupling_eV": 3.13, "r²SCAN_gap_with_the_coupling_eV": 3.13, "valence_top_at": "zone-boundary point k = (0.5, 0.5, 0)", "conduction_bottom_at": "near k = (0.12, 0, −0.04)", "valence_spin_splitting_meV": 0, "valence_spin_splitting_coefficient_α_eV_Å": 0, "conduction_spin_splitting_meV": 0, "conduction_spin_splitting_coefficient_α_eV_Å": 0}, "ground_state": {"method": "r²SCAN+rVV10", "program": "dft", "energy_above_hull_meV_per_atom": 133, "magnetic_order": "none"}, "notes_on_the_results": {"notes": ["Without the coupling, neither edge is a threefold level that lies clear of the other bands, so no split-off energy is given."]}, "run_times": {"this_property": ["r²SCAN single point, 2 runs (64 atoms): 9 s (18 k-points) and 18 s (60 k-points) on 16 vCPUs (AMD EPYC).", "r²SCAN single point with band energies, 3 runs (64 atoms, 18 k-points): from 10 s (bands at 10 k-points) to 24 s (bands at 56 k-points) on 16 vCPUs (AMD EPYC), summing to 58 s.", "r²SCAN+SOC single point with band energies (64 atoms, 18 k-points, with a search for the band edges over many further k-points): 36 s on 16 vCPUs (AMD EPYC).", "Together these used 32 vCPU-minutes."]}}